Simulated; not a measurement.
{"material": "amorphous Sb₄₈Si₁₅Te₃₇", "family": "selector and phase-change alloys", "design": {"base": "Sb", "second": "Si", "second_percent": 15, "third": "Te", "third_percent": 37, "fourth": null, "fourth_percent": 0}, "nominal_atomic_percent": {"Sb": 48.0, "Si": 15.0, "Te": 37.0}, "method": "One cell of this glass, which learned potentials quenched from the melt and DFT then relaxed. One cell's values scatter about the glass's. The melts were cooled under a load, which was chosen to bring six trial glasses near their measured densities. So fast a quench leaves more disorder than a real glass has, and the composition may really crystallise or unmix. The cells were relaxed in r²SCAN+rVV10 at one k-point, without spin, first by VASP and then more tightly by our DFT code, which moved this cell's atoms by up to 0.04 Å. The density, the neighbours, the spectrum and HSE06's levels are our DFT code's, of the cells as it left them. The moduli, the formation energy and any dielectric constant are VASP's, of the cells as VASP had left them. A cell counts as relaxed if no force is over 0.15 eV/Å. A learned potential proposes how the ions follow a strain or a field, and directions in which it slides are pinned. That can leave one cell's modulus a fifth too high. The moduli are Voigt's averages, an upper bound. Neighbours are counted within 0.4 Å of the sum of their covalent radii but not across four-membered rings, and their means are over the atoms. The mean bond length averages each kind of bond's median. The formation energy is from the elements' crystals and molecules, whose runs had their own cutoff and k-meshes, with no correction. The electrons' responses are plain r²SCAN's. The spectrum is our DFT code's, of independent electrons on a 2×2×2 mesh, with the empty bands raised by HSE06's shift. Tauc's line is fitted where α is 100,000 to 400,000 per cm. The index is at 1550 nm, from that spectrum alone. The index leaves out the defects' absorption, below the Tauc gap or under 0.25 eV in r²SCAN. A nearly gapless cell's index can be a fifth from the others'. In plain r²SCAN this cell's gap is 0.26 eV at Γ, but 0.07 eV on the spectrum's mesh, so a gap at Γ overstates its band gap.", "check_against_measurements": {"summary": "Against measurements on chalcogenide films and glasses, this method's mean error, and its root-mean-square error in a change, were: density 3% low and 4% (32 cases, and 1 with no value); Young's modulus 14% low and 20% (32 cases); index 7% high and 11% (18 cases); dielectric constant κ 4% high and 24% (8 cases, and 2 with no value); Tauc gap 22% low and 29% (27 cases). Over amorphous materials of all sorts, they were 1% high and 2% for 50 bond lengths, and 1% high and 13% for 53 coordination numbers. Between like materials the Tauc gap did no better than predicting no change. There were too few cases to judge dielectric constant κ. No formation energy or thermal conductivity was compared. The check didn't have our DFT code's relaxation, spectra and levels, so the errors with those are untested.", "properties": {"density": {"bar": "met", "least_change_taken_as_resolved": "10%"}, "Young's modulus": {"bar": "missed, with an error in a change of 20%, against a bar of 13% and 44% for predicting no change", "least_change_taken_as_resolved": "22%"}, "refractive index": {"bar": "missed, with an error in a change of 11%, against a bar of 3.5% and 22% for predicting no change", "least_change_taken_as_resolved": "13%"}, "mean bond length": {"bar": "missed, with an error in a change of 2.7% among films, against a bar of 2% and 22% for predicting no change", "least_change_taken_as_resolved": "4%"}, "mean coordination number": {"bar": "missed, with an error in a change of 13% (15% among films), against a bar of 10% and 69% for predicting no change", "least_change_taken_as_resolved": "17%"}}, "failed": {"Tauc gap, between like materials": "an error in a change of 29%, against a bar of 9% and 24% for predicting no change"}}, "atoms_in_the_cell": {"Sb": 48, "Si": 15, "Te": 37}, "density_g_per_cm3": 5.381, "youngs_modulus_gpa": null, "mean_coordination": 2.88, "mean_bond_length_angstrom": 2.756, "formation_energy_ev_per_atom": 0.067, "refractive_index": 4.843, "tauc_gap_ev": 0.411, "bulk_modulus_gpa": null, "shear_modulus_gpa": null, "hse06_gap_between_levels_at_gamma_ev": 0.405, "failures": ["It gave no response to a field. As VASP had left it, its gap in r²SCAN is under 0.25 eV, which is too narrow for a finite field."], "structure_from_the_learned_potential": {"cubic_cell_side_angstrom": 14.873, "positions_angstrom": {"Sb": [[8.771, 11.137, 3.802], [11.03, 11.87, 8.246], [14.515, 13.4, 2.925], [11.261, 8.306, 14.331], [7.559, 13.239, 11.321], [5.225, 5.397, 1.921], [7.182, 0.762, 7.527], [8.398, 7.5, 8.304], [13.546, 5.074, 4.647], [1.988, 10.446, 12.39], [4.16, 1.402, 1.354], [11.54, 7.727, 2.346], [2.708, 9.154, 0.297], [14.381, 1.42, 13.301], [4.439, 6.705, 12.695], [2.389, 13.038, 11.106], [5.755, 12.61, 13.687], [5.177, 14.361, 9.275], [1.306, 8.898, 10.064], [14.397, 7.408, 2.608], [0.638, 4.172, 6.595], [8.964, 1.181, 9.858], [11.75, 3.454, 7.593], [2.953, 0.641, 7.806], [14.423, 1.575, 5.956], [6.763, 0.218, 14.844], [5.183, 3.076, 5.091], [14.484, 13.92, 11.652], [1.669, 0.272, 4.432], [12.752, 5.029, 12.458], [3.216, 4.894, 4.006], [11.476, 4.407, 1.612], [14.824, 9.685, 0.846], [11.834, 11.227, 12.738], [12.973, 2.483, 3.224], [6.563, 3.584, 7.577], [9.106, 10.862, 10.756], [7.356, 10.207, 8.557], [11.177, 5.824, 6.064], [14.266, 0.332, 8.562], [4.52, 0.387, 5.4], [11.465, 14.864, 7.979], [2.712, 6.364, 10.42], [9.293, 14.529, 13.184], [12.547, 7.783, 7.741], [3.531, 9.296, 5.952], [6.988, 3.141, 2.861], [4.797, 9.656, 12.451]], "Si": [[14.696, 9.264, 4.443], [5.002, 1.696, 10.599], [11.353, 9.799, 6.564], [4.849, 7.224, 9.261], [13.261, 12.899, 5.15], [12.797, 10.589, 4.912], [5.369, 10.307, 2.687], [3.459, 1.62, 12.341], [9.941, 0.787, 2.114], [5.274, 9.411, 9.892], [10.82, 1.384, 4.174], [3.482, 14.266, 13.088], [7.697, 10.833, 14.398], [11.397, 14.34, 5.444], [14.505, 13.048, 7.181]], "Te": [[7.437, 5.801, 3.576], [9.361, 2.786, 5.604], [9.207, 13.084, 5.88], [12.095, 2.31, 11.878], [0.96, 8.064, 6.356], [13.846, 4.358, 0.108], [3.291, 10.47, 8.726], [11.751, 10.647, 2.599], [6.849, 6.105, 10.292], [7.849, 14.237, 2.443], [10.74, 7.725, 9.918], [2.049, 14.615, 0.27], [5.091, 7.042, 6.734], [4.308, 3.22, 14.114], [14.161, 12.346, 14.023], [4.069, 3.375, 8.908], [9.895, 12.161, 14.755], [4.206, 12.085, 1.416], [6.034, 11.227, 4.919], [13.835, 11.187, 8.753], [9.392, 2.741, 0.572], [1.805, 2.879, 2.647], [10.237, 5.823, 13.435], [13.88, 8.136, 13.363], [2.264, 6.472, 14.474], [3.826, 8.302, 3.005], [11.506, 13.68, 11.339], [9.795, 3.919, 9.532], [14.121, 4.558, 8.963], [8.027, 9.004, 12.699], [2.068, 12.924, 6.494], [1.327, 11.028, 3.365], [12.069, 14.729, 1.204], [7.12, 2.375, 11.731], [1.307, 2.563, 11.404], [7.371, 9.215, 1.489], [9.333, 8.843, 5.368]]}}, "structure_relaxed_by_dft": {"cubic_cell_side_angstrom": 15.023, "positions_angstrom": {"Sb": [[8.794, 11.318, 3.942], [11.275, 11.881, 8.384], [14.724, 13.65, 2.945], [11.255, 8.262, 14.509], [7.405, 13.338, 11.611], [5.416, 5.298, 1.93], [7.328, 0.854, 7.671], [8.345, 7.681, 8.283], [13.761, 5.17, 4.708], [2.208, 10.603, 12.584], [4.216, 1.374, 1.364], [11.559, 7.801, 2.421], [2.374, 9.493, 0.309], [14.583, 1.226, 13.158], [4.482, 6.835, 12.882], [2.459, 13.241, 11.345], [5.654, 12.635, 13.998], [5.319, 14.517, 9.35], [1.226, 8.966, 10.446], [14.43, 7.56, 2.511], [0.685, 4.293, 6.706], [9.069, 1.277, 9.962], [11.886, 3.522, 7.64], [3.043, 0.589, 7.856], [14.677, 1.693, 6.018], [6.826, 0.017, 0.062], [5.356, 3.08, 5.159], [14.627, 13.915, 11.456], [1.739, 0.378, 4.465], [12.993, 4.917, 12.653], [3.41, 4.869, 4.069], [11.642, 4.422, 1.629], [14.617, 9.798, 0.656], [11.811, 11.401, 12.789], [13.132, 2.572, 3.366], [6.634, 3.686, 7.683], [8.96, 11.007, 10.928], [7.275, 10.375, 8.668], [11.397, 5.906, 6.125], [14.444, 0.361, 8.578], [4.534, 0.413, 5.41], [11.663, 14.848, 8.063], [2.73, 6.472, 10.639], [9.282, 14.69, 13.342], [12.698, 7.896, 7.818], [3.523, 9.328, 5.864], [7.235, 3.175, 2.953], [4.926, 9.721, 12.525]], "Si": [[14.789, 9.434, 4.302], [5.104, 1.682, 10.754], [11.568, 9.942, 6.567], [4.805, 7.316, 9.336], [13.441, 13.048, 5.15], [12.907, 10.749, 4.835], [5.448, 10.448, 2.834], [3.526, 1.648, 12.483], [10.158, 0.691, 2.2], [5.152, 9.528, 9.928], [11.006, 1.36, 4.271], [3.571, 14.476, 13.319], [7.751, 10.915, 14.57], [11.551, 14.428, 5.494], [14.72, 13.198, 7.177]], "Te": [[7.641, 5.869, 3.528], [9.498, 2.766, 5.667], [9.312, 13.271, 5.983], [12.288, 2.276, 11.867], [0.873, 8.248, 6.237], [13.995, 4.094, 0.139], [3.059, 10.493, 8.862], [11.674, 10.731, 2.607], [6.864, 6.243, 10.329], [7.952, 14.434, 2.601], [10.703, 7.884, 9.842], [2.057, 14.903, 0.287], [5.002, 7.076, 6.802], [4.383, 3.241, 14.287], [14.28, 12.341, 13.843], [4.18, 3.392, 9.07], [9.922, 12.33, 14.878], [4.378, 12.406, 1.766], [6.098, 11.233, 5.157], [14.101, 11.288, 8.734], [9.661, 2.661, 0.635], [1.922, 2.907, 2.654], [10.427, 5.748, 13.49], [13.886, 8.047, 13.562], [2.193, 6.811, 14.556], [3.971, 8.38, 3.135], [11.429, 13.749, 11.367], [9.875, 3.972, 9.54], [14.276, 4.587, 9.053], [8.17, 9.053, 12.879], [2.157, 13.098, 6.491], [1.274, 11.209, 3.234], [12.219, 14.691, 1.195], [7.241, 2.373, 11.898], [1.414, 2.618, 11.473], [7.445, 9.356, 1.581], [9.462, 9.022, 5.503]]}}, "structure_as_vasp_had_left_it": {"cubic_cell_side_angstrom": 15.023, "positions_angstrom": {"Sb": [[8.795, 11.317, 3.937], [11.258, 11.882, 8.389], [14.707, 13.658, 2.937], [11.259, 8.276, 14.491], [7.386, 13.323, 11.605], [5.404, 5.313, 1.928], [7.329, 0.857, 7.649], [8.355, 7.669, 8.279], [13.761, 5.168, 4.699], [2.192, 10.606, 12.594], [4.227, 1.373, 1.365], [11.545, 7.798, 2.41], [2.398, 9.475, 0.331], [14.594, 1.23, 13.171], [4.485, 6.826, 12.891], [2.481, 13.239, 11.339], [5.651, 12.613, 14.006], [5.328, 14.508, 9.339], [1.228, 8.973, 10.435], [14.423, 7.546, 2.518], [0.698, 4.299, 6.698], [9.076, 1.261, 9.953], [11.896, 3.519, 7.636], [3.034, 0.585, 7.853], [14.672, 1.695, 6.014], [6.809, 0.02, 0.055], [5.347, 3.091, 5.166], [14.649, 13.917, 11.458], [1.738, 0.379, 4.454], [12.993, 4.926, 12.642], [3.39, 4.879, 4.072], [11.635, 4.426, 1.624], [14.629, 9.802, 0.663], [11.831, 11.39, 12.79], [13.137, 2.557, 3.354], [6.642, 3.704, 7.69], [8.978, 11.001, 10.935], [7.294, 10.376, 8.66], [11.391, 5.912, 6.121], [14.449, 0.364, 8.591], [4.543, 0.41, 5.408], [11.659, 14.852, 8.07], [2.729, 6.466, 10.638], [9.279, 14.692, 13.317], [12.71, 7.896, 7.824], [3.522, 9.344, 5.879], [7.219, 3.171, 2.95], [4.92, 9.725, 12.527]], "Si": [[14.779, 9.431, 4.311], [5.109, 1.677, 10.753], [11.562, 9.941, 6.57], [4.813, 7.318, 9.338], [13.431, 13.047, 5.152], [12.9, 10.749, 4.84], [5.443, 10.44, 2.839], [3.534, 1.651, 12.483], [10.148, 0.697, 2.197], [5.166, 9.529, 9.927], [10.999, 1.357, 4.269], [3.584, 14.484, 13.323], [7.756, 10.906, 14.58], [11.543, 14.428, 5.496], [14.71, 13.198, 7.179]], "Te": [[7.638, 5.87, 3.531], [9.498, 2.772, 5.669], [9.302, 13.273, 5.992], [12.294, 2.273, 11.863], [0.865, 8.249, 6.248], [13.997, 4.101, 0.134], [3.082, 10.506, 8.85], [11.671, 10.739, 2.606], [6.866, 6.236, 10.335], [7.948, 14.426, 2.594], [10.709, 7.883, 9.853], [2.059, 14.902, 0.287], [5.011, 7.081, 6.8], [4.399, 3.246, 14.285], [14.289, 12.352, 13.875], [4.179, 3.389, 9.071], [9.927, 12.329, 14.871], [4.367, 12.398, 1.769], [6.088, 11.239, 5.162], [14.092, 11.288, 8.742], [9.64, 2.667, 0.633], [1.911, 2.915, 2.644], [10.421, 5.751, 13.486], [13.901, 8.047, 13.554], [2.191, 6.79, 14.571], [3.958, 8.377, 3.127], [11.435, 13.757, 11.378], [9.879, 3.962, 9.545], [14.285, 4.6, 9.053], [8.16, 9.041, 12.888], [2.146, 13.095, 6.481], [1.265, 11.205, 3.239], [12.215, 14.714, 1.18], [7.246, 2.371, 11.897], [1.421, 2.632, 11.479], [7.456, 9.351, 1.599], [9.459, 9.011, 5.502]]}}, "notes_on_the_results": {"why_null": "Values of youngs_modulus_gpa, bulk_modulus_gpa and shear_modulus_gpa that aren't known to be sound are left out."}, "run_times": ["melt and quench on a learned NEP in LAMMPS, and an anneal on PET-MAD-S 1.6, 6 runs (100 atoms): 631 to 1,046 s each on 4 vCPUs (AMD EPYC, Intel Xeon).", "r²SCAN+rVV10 relaxation in our DFT code, 6 runs (100 atoms): 53 to 179 s each on 8 vCPUs (AMD EPYC).", "r²SCAN optical spectrum and HSE06 levels in our DFT code, 6 runs (100 atoms): 114 to 174 s each on 16 vCPUs (AMD EPYC, Intel Xeon)."]}